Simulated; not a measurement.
{"formula": "DyCuGe", "space_group": "P6_3mc", "property": "relaxed structure and ground state", "method": {"name": "LAK", "program": "VASP 6.6.1", "in_general": "The crystal is relaxed with density functional theory in VASP, a plane-wave PAW code, using LAK, a meta-GGA functional, with spin. DFT starts from a learned potential's guess (PET-MAD or PET-OMat) where that lies near the starting structure, and from the starting structure too where the guess goes far. A few collinear magnetic orders are tried wherever a moment survives, and the relaxation keeps the starting symmetry unless such an order lowers it. All this is at 0 K, for perfectly ordered crystals, without zero-point energy, spin–orbit coupling, a Hubbard U or long-range dispersion forces. VASP gives the energies, forces and stresses, and our own optimiser moves the atoms and the cell, with the stress corrected for the finite cutoff.", "caveats": ["Holding 4f in the core can leave false steps in formation energy against La and Lu, which keep it in the valence. We haven't measured them in LAK. A frozen 4f shell overstates the lanthanides' contraction. In our r²SCAN tests against measured cells, insulators' volumes were typically 2% too large with Pr or Nd and 1 to 2% too small with Dy to Tm, against 0.5% too large with Y, La or Lu.", "Our PAW files hold the 4f electrons of Dy in the core, as those of a trivalent ion, so its 4f moments and levels are left out unless a method treats that shell by name."]}, "notes": ["Dy is calculated as trivalent, with its 4f electrons held in the core, so their moment and levels are left out.", "Holding 4f in the core can leave false steps in formation energy against La and Lu, which keep it in the valence. We haven't measured them in LAK. A frozen 4f shell overstates the lanthanides' contraction. In our r²SCAN tests against measured cells, insulators' volumes were typically 2% too large with Pr or Nd and 1 to 2% too small with Dy to Tm, against 0.5% too large with Y, La or Lu."], "values": {"volume_Å3_per_atom": 19.42, "density_g_per_cm3": 8.51, "formation_energy_eV_per_atom": -0.681, "band_gap_eV": 0.0, "magnetic_order_without_4f_moments": "none"}, "structure": {"cell": {"a": 4.281, "c": 7.34}, "sites": [["Dy", "2a", 0, 0, 0], ["Cu", "2b", "1/3", "2/3", 0.2232], ["Ge", "2b", "1/3", "2/3", 0.7722]], "relaxed_in": "LAK", "starting_structure": "a calculated one from the Materials Project", "before_relaxation": {"space_group": "P6_3mc", "cell": {"a": 4.232, "c": 7.203}, "sites": [["Dy", "2a", 0, 0, 0], ["Cu", "2b", "1/3", "2/3", 0.2139], ["Ge", "2b", "1/3", "2/3", 0.7758]]}}, "notes_on_the_results": {"notes": ["Relaxed DyCuGe: space group P6_3mc, 6 atoms in the primitive cell, 19.42 Å³ per atom, 8.51 g/cm³", "Neighbours: Dy has 6 Cu (3 at 2.97 and 3 at 3.20 Å), 6 Ge (3 at 2.98 and 3 at 3.18 Å) and 2 Dy at 3.67 Å. Cu has 3 Ge at 2.50 Å and 6 Dy (3 at 2.97 and 3 at 3.20 Å). Ge has 3 Cu at 2.50 Å and 6 Dy (3 at 2.98 and 3 at 3.18 Å).", "Formation energy: −0.681 eV per atom, from hcp Dy (space group P6_3/mmc, with weak ferromagnetic 5d moments in LAK), fcc Cu (space group Fm-3m) and Ge (space group Fd-3m).", "Magnetism: no moments. No lower state came from starting with parallel spins. Dy's 4f moment is left out, since its 4f electrons are held in the core.", "Band gap (LAK): none, so it is a metal. Its electrons could fill whole bands, but these overlap the next by at least 1.04 eV. The density of states at the Fermi level, averaged over about 0.1 eV, is 0.14 per eV per atom."]}, "run_times": {"this_calculation": ["The learned potential PET-OMat, first guess at the structure, which DFT may not use (6 atoms): 9 s on 4 vCPUs (Intel Xeon).", "VASP, LAK single point, 4 runs (6 atoms): from 75 s (320 k-points, light settings) to 2.5 min (320 k-points, spin-polarised, light settings) on 4 vCPUs (AMD EPYC), summing to 7.8 min.", "The learned potential PET-OMat, finite-difference Hessian to precondition DFT's relaxation (6 atoms): 9 s on 4 vCPUs (Intel Xeon).", "VASP, LAK relaxation (6 atoms, 196 k-points, 4 steps): 7.2 min on 4 vCPUs (AMD EPYC).", "VASP, LAK single point with band energies (6 atoms, 486 k-points, bands at 90 k-points): 5.1 min on 4 vCPUs (AMD EPYC).", "Together these used 82 vCPU-minutes."]}}